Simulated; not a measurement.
{"formula": "LiRh(SO4)2", "space_group": "C2/m", "property": "effective masses", "method": {"name": "r²SCAN without spin–orbit coupling or phonons, as the bare bands' conductivity masses, averaged over each edge's carriers at 300 K", "program": "The DFT code and BoltzTraP2 26.3.1"}, "notes": ["A carrier's mass is the harmonic mean over directions.", "The distance to the next band is the least at one k-point, among the states within 0.1 eV of the edge.", "Values are capped at 50 mₑ. A heavier mass is only rough, and the interpolation's noise can make it far too light.", "Coordinates of k are in the reciprocal axes of the conventional cell.", "The remaining notes are on the crystal's structure and ground state.", "In our tests on compounds of Rh, Ir, Pd, Pt or Au with oxygen or a halogen, the gap in r²SCAN was typically 30 to 50% narrower than HSE06's, which may itself be too wide."], "caution": "Some of these results are doubtful; see the notes after them.", "values": {"electron_mass_mₑ": 1.9, "electron_masses_by_direction_mₑ": {"along b": 0.7, "at 2° from [101]": 8.5, "at 13° from [10−1]": 13}, "electron_density_of_states_mass_mₑ": 5.1, "effective_density_of_conduction_states_at_300_K_per_cm3": 2.9e+20, "conduction_bottom_at": "zone-boundary point k = (0.5, 0.5, −0.5)", "distance_to_the_next_conduction_band_eV": 0.59, "hole_mass_mₑ": 4.6, "hole_masses_by_direction_mₑ": {"along b": 1.6, "along a": 32, "normal to the ab plane": "over 50"}, "hole_density_of_states_mass_mₑ": 19, "effective_density_of_valence_states_at_300_K_per_cm3": 2e+21, "valence_top_at": "zone-boundary point k = (0.5, 0.5, 0)", "distance_to_the_next_valence_band_eV": 0.13}, "structure": {"cell": {"a": 7.873, "b": 5.174, "c": 6.499, "beta": 92.01}, "sites": [["Li", "2a", 0, 0, 0], ["Rh", "2c", 0, 0, 0.5], ["S", "4i", 0.3473, 0, 0.2672], ["O", "4i", 0.2431, 0, 0.082], ["O", "4i", 0.254, 0, 0.4614], ["O", "8j", 0.0383, 0.2654, 0.7312]], "relaxed_in": "r²SCAN", "starting_structure": "a calculated one, made by putting other elements into a structure from the Materials Project or the Crystallography Open Database and relaxing it with the learned potential PET-OMat"}, "ground_state": {"method": "r²SCAN", "program": "dft", "energy_above_hull_meV_per_atom": 0, "magnetic_order": "none"}, "notes_on_the_results": {"notes": ["The valence band comes within 0.02 eV of its top at the zone-boundary point k = (0.5, 0.5, −0.5) too.", "Holes, whose edge lies at the zone-boundary point k = (0.5, 0.5, 0): 1.62 mₑ along b, 31.8 along a and 660 normal to the ab plane, with a harmonic mean of 4.62. Their band comes within 0.02 eV of that edge at the zone-boundary point k = (0.5, 0.5, −0.5), where the gap counts as direct. Their density-of-states mass, with all bands and valleys, is 18.8 mₑ. At the edge's own wavevector, the next band lies 0.42 eV lower. Among the states within 0.1 eV of the edge, that vertical distance falls to about 0.13 eV.", "The gap of these bands, 1.78 eV, is well under HSE06's with spin–orbit coupling, 3.37, but HSE06 can overstate the gaps of such compounds, so either may be the nearer."], "on_the_method": {"known_error": "We have no test on bands as narrow as its holes', whose masses depend strongly on the functional, and whose real carriers often hop as small polarons."}}, "run_times": {"this_property": ["r²SCAN single point with band energies (12 atoms, 75 k-points, bands at 115 k-points): 27 s on 4 vCPUs (Intel Xeon).", "r²SCAN single point with band energies, 4 runs (12 atoms, 75 k-points): from 5 s (bands at 260 k-points) to 11 s (bands at 320 k-points) on 16 vCPUs, summing to 31 s.", "BoltzTraP2, band interpolation and Boltzmann transport (12 atoms, 3 bands, 630 irreducible k-points): 8 s on 4 vCPUs (Intel Xeon).", "Together these used 11 vCPU-minutes."]}}